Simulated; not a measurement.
{"what": "The passage of one Sb atom through monolayer 1T-TiS₂ with no defect.", "series": ["Metals through monolayer 1T-TiS₂ with no defect (the metal changes)", "Sb through openings in monolayer 1T-TiS₂ (the opening changes)", "Sb through sheets with no defect (the sheet changes)"], "method": "Plane-wave PAW DFT in our DFT code, with a smooth cutoff about 360 eV, Gaussian smearing of 0.05 eV, a dipole correction and a search for lower electronic states at each minimum and top. Structures, and every value that names no other method, are from r²SCAN+rVV10 on a shifted 2×2 k-mesh, at its own lattice constant. The values of HSE06+rVV10, rev-vdW-DF2, RPBE are single points at those structures, and not their own minima or saddles. HSE06's rVV10 has our DFT code's own fitted damping. RPBE has no dispersion. Each value under energies includes the change that r²SCAN+rVV10 gave on a shifted 4×4 k-mesh. The periodic cell is neutral, with one guest, and the sheet free-standing, with no substrate, metal film or field. Energies are static, with no zero-point or thermal terms, and with collinear spin and no spin–orbit coupling.", "search": "The learned potential PET-MAD-S 1.6 proposed the structures: it dropped the atom on up to ten spots of each face (or of one, where they're alike) and put it at 16 random places in the sheet, all within 2.3 Å of the cell's middle, and relaxed 3 ways through, of which 1 had its minima relaxed in DFT. The minima and tops given here were then relaxed in r²SCAN+rVV10, with every atom free and the cell fixed, the tops by a climbing elastic band. The atom was also dropped on any of the usual sites that those lacked in r²SCAN+rVV10 itself. The path is the lowest over all those hops, which may be joined through copies by symmetry. Hops that looked far lower than the highest weren't climbed. No path was tried on which the atom stays behind in place of one of the sheet's, so a lower route may exist. The landings and the path were chosen on the coarser k-mesh. In choosing the deepest minimum, one more within 0.15 eV of the lowest was also compared on the finer one.", "lab_check": "The barriers are unchecked, as we found no measured one for a metal's passage through a known opening. Against related measurements, mostly on supported sheets or bulk crystals, r²SCAN+rVV10 missed two of our marks. Taking a top under the free atom's energy plus 0.3 eV as passable, it gave 4 of 5 reported outcomes (3 of them inferred with DFT's help), but not the only one that was blocked, Au at bilayer silica. For K on graphene it gave a binding 46% (0.46 eV) stronger, and a height just over 7% lower, than those on graphite, against marks of 25% and 7%. It met our marks on 6 bond lengths in graphene's holes (1.2% off on average; 4 are EXAFS fits of N-doped carbon powders) and on adatoms' sites and magnetism (5 of 6 right, but not Co's site).", "known_errors": "The search can miss a lower path or minimum. A second one, with other random starts and twice the effort, moved 5 of 58 random cases' barriers by over 0.1 eV: one down by 0.4 eV (53%), and four up by 8 to 14%. Another learned potential led DFT to a barrier over 0.1 eV lower in 2 of 27 (by 4 to 5%), and to such a deeper minimum in 1 of 28 (by 7% of its binding). Cells about twice as large moved 10 barriers by 0.05 eV on average (1.5% of their mean, but 45% of the smallest), and their binding energies by up to 7%, though the cases that depend most on the k-mesh weren't among them. In 4 cases VASP, on the same structures, differed by up to 0.02 eV in the barrier (at most 8%) and up to 0.13 eV in the binding energy (29% of that one).", "definitions": "A minimum counts if the guest has pulled none of the sheet's atoms from its place, or else only where no other was found. A landing is the lowest such one that an atom dropped from that side relaxed into, which can lie within the sheet, or at which the proposed paths stopped at over 1.9 Å from the middle on that side, if the way from there has the same top. A barrier is the path's top over that landing, so it leaves out the energy to get away again afterwards. The binding energy is the free atom's and the empty sheet's, less that of the deepest minimum that counts, which needn't lie on the path. A height is over the sheet's middle plane, as that lies about the atom. The solid metal is rhombohedral Sb.", "empty_sheet": {"cell": "Ti16S32", "unstrained_lattice_constant_A": 3.411, "faces_are_alike": true, "widest_straight_channel_radius_to_the_nuclei_A": 1.14, "cell_moment_muB": {"r²SCAN+rVV10": 0.0, "HSE06+rVV10": 0.0, "rev-vdW-DF2": 0.0, "RPBE": 0.0}, "work_function_of_the_upper_face_eV": 5.98}, "free_atom_moment_muB": {"r²SCAN+rVV10": 3.0, "HSE06+rVV10": 3.0, "rev-vdW-DF2": 3.0, "RPBE": 3.0}, "outcome": "In r²SCAN+rVV10 the cell's moment is 2 μB at the upper landing and 0 at the top, so the barrier assumes that the spin changes freely on the way.", "energies": {"barrier_from_above_eV": {"r²SCAN+rVV10": 3.29, "HSE06+rVV10": 3.07, "rev-vdW-DF2": 3.11, "RPBE": 2.93}, "binding_energy_eV": {"r²SCAN+rVV10": 1.53, "HSE06+rVV10": 1.28, "rev-vdW-DF2": 1.89, "RPBE": 1.19}, "top_over_the_free_atom_eV": {"r²SCAN+rVV10": 1.76, "HSE06+rVV10": 1.79, "rev-vdW-DF2": 1.22, "RPBE": 1.74}, "deepest_minimum_over_the_solid_metal_eV": {"r²SCAN+rVV10": 1.26}, "top_over_the_solid_metal_eV": {"r²SCAN+rVV10": 4.55}}, "agreement": {"barrier_from_above": "The 4 functionals span 0.36 eV (11% of r²SCAN+rVV10's value), and agree on the sign.", "binding_energy": "The 4 functionals span 0.70 eV (46% of r²SCAN+rVV10's value), and agree on the sign.", "top_over_the_free_atom": "The 4 functionals span 0.57 eV (32% of r²SCAN+rVV10's value), and agree on the sign."}, "rates": {"about": "log₁₀ of the passages a second of an atom at the upper landing, by Arrhenius's law with an assumed, and not calculated, attempt frequency of 10¹³ per second. It leaves out getting away on the far side, and the atom's leaving by easier ways.", "at_100_C": {"r²SCAN+rVV10": -31.4, "HSE06+rVV10": -28.5, "rev-vdW-DF2": -29.0, "RPBE": -26.6, "spread_in_decades": 4.9}, "at_400_C": {"r²SCAN+rVV10": -11.6, "HSE06+rVV10": -10.0, "rev-vdW-DF2": -10.3, "RPBE": -8.9, "spread_in_decades": 2.7}}, "landing_from_above": {"height_A": 2.96, "nearest_neighbours_A": {"S": [2.44, 2.45, 2.45], "Ti": [3.1]}, "guest_hirshfeld_moment_muB": 0.02, "guest_bader_charge_e": 1.27, "largest_move_of_a_sheet_atom_A": 0.29, "cell_moment_muB": {"r²SCAN+rVV10": 2.03, "HSE06+rVV10": 3.0, "rev-vdW-DF2": 1.86, "RPBE": 1.98}, "about_the_moments": "On the finer k-mesh r²SCAN+rVV10 gives the cell 0.5 μB, so these moments, and the splitting of any levels, come partly from the coarser one.", "work_function_of_the_upper_face_eV": 4.94}, "top_of_the_path": {"height_A": 0.67, "nearest_neighbours_A": {"S": [2.47, 2.48], "Ti": [2.62, 2.63]}, "guest_hirshfeld_moment_muB": 0.0, "guest_bader_charge_e": 0.64, "sheet_bonds_opened": ["S–Ti from 2.45 to 4.00 Å", "S–Ti from 2.45 to 4.72 Å", "S–Ti from 2.39 to 3.44 Å", "S–Ti from 2.39 to 3.92 Å", "S–Ti from 2.39 to 3.01 Å"], "largest_move_of_a_sheet_atom_A": 1.42, "cell_moment_muB": {"r²SCAN+rVV10": 0.0, "HSE06+rVV10": 1.0, "rev-vdW-DF2": 0.0, "RPBE": 0.0}, "about_the_moments": "On the finer k-mesh r²SCAN+rVV10 gives the cell 0.62 μB, so these moments, and the splitting of any levels, come partly from the coarser one.", "work_function_of_the_upper_face_eV": 5.6, "energy_of_bending_the_sheet_alone_eV": 4.95}, "path": {"about": "From above to below, in r²SCAN+rVV10, without the finer mesh. Energies count from the landing from above, and the images' include the smearing's entropy.", "steps": [{"minimum_eV": 0.0, "height_A": 2.96, "nearest_neighbours_A": {"S": [2.44, 2.45, 2.45], "Ti": [3.1]}}, {"hop": "climbed", "top_eV": 3.3, "images_height_A": [2.96, 2.83, 2.46, 2.29, 2.23, 1.52, 1.0, 0.67, 0.01], "images_eV": [0.0, 0.52, 1.12, 1.08, 1.39, 2.58, 3.02, 3.3, 3.21], "images_cell_moment_muB": [2.0, 2.9, 0.0, 1.0, 1.0, 0.0, 0.0, 0.0, 0.0]}, {"minimum_eV": 3.22, "height_A": 0.01, "nearest_neighbours_A": {"Ti": [2.59, 2.59], "S": [2.6, 2.62, 2.63]}}, {"hop": "climbed", "top_eV": 3.3, "images_height_A": [0.01, -0.67, -1.06, -2.03, -2.28, -2.17, -2.23, -2.73, -2.96], "images_eV": [3.21, 3.3, 2.93, 1.85, 1.08, 1.16, 1.16, 0.81, 0.0], "images_cell_moment_muB": [0.0, 0.0, 0.0, 0.9, 1.0, 1.0, 0.0, 0.1, 2.0], "its_dips_relaxed": [{"minimum_eV": 1.08, "height_A": -2.28, "nearest_neighbours_A": {"S": [2.33], "Ti": [3.13, 3.13]}}]}, {"minimum_eV": 0.0, "height_A": -2.96, "nearest_neighbours_A": {"S": [2.44, 2.45, 2.45], "Ti": [3.1]}}]}, "structures": {"about": "Cartesian positions in Å, from r²SCAN+rVV10, of the guest and of 24 of the sheet's atoms about its way.", "cell": [[13.645, 0.0, 0.0], [-6.822, 11.817, 0.0], [0.0, 0.0, 17.0]], "empty": ["Ti -0.84 1.50 0.00", "S 0.86 0.50 1.41", "S -0.86 -0.50 -1.41", "S -0.86 3.44 1.41", "S -2.55 2.47 -1.41", "Ti 2.57 -4.41 0.00", "Ti 0.84 -1.50 0.00", "S 2.55 -2.47 1.41", "S 0.86 -3.44 -1.41", "Ti 2.54 1.45 0.00", "S 4.26 0.49 1.41", "S 2.56 -0.49 -1.41", "Ti 0.87 4.46 0.00", "S 2.56 3.45 1.41", "S 0.85 2.45 -1.41", "Ti 4.28 -1.45 0.00", "S -4.27 -2.47 1.41", "Ti -4.28 1.45 0.00", "S -2.56 0.49 1.41", "S -4.26 -0.49 -1.41", "Ti -0.87 -4.46 0.00", "Ti -2.54 -1.45 0.00", "S -0.85 -2.45 1.41", "S -2.56 -3.45 -1.41"], "landing_from_above": ["Sb 0.85 -1.48 2.81", "Ti -1.01 1.56 -0.04", "S 0.85 0.52 1.40", "S -0.89 -0.47 -1.45", "S -0.86 3.44 1.43", "S -2.61 2.48 -1.43", "Ti 2.56 -4.59 -0.03", "Ti 0.85 -1.48 -0.29", "S 2.59 -2.48 1.41", "S 0.86 -3.50 -1.45", "Ti 2.70 1.54 -0.05", "S 4.28 0.50 1.43", "S 2.60 -0.48 -1.45", "Ti 0.85 4.43 0.00", "S 2.57 3.44 1.42", "S 0.85 2.43 -1.34", "Ti 4.40 -1.40 -0.03", "S -4.26 -2.45 1.42", "Ti -4.32 1.51 0.05", "S -2.58 0.50 1.43", "S -4.31 -0.46 -1.43", "Ti -0.83 -4.59 -0.05", "Ti -2.71 -1.38 -0.04", "S -0.88 -2.48 1.40", "S -2.53 -3.43 -1.34"], "top_of_the_path": ["Sb 0.15 -0.36 0.60", "Ti -1.10 1.92 0.95", "S 1.05 0.98 2.48", "S -0.85 -0.87 -1.91", "S -0.96 3.96 1.96", "S -2.37 2.40 -0.94", "Ti 2.55 -4.51 -0.35", "Ti 1.22 -1.79 -1.34", "S 2.44 -2.40 0.71", "S 0.86 -3.97 -1.97", "Ti 2.57 1.83 0.85", "S 4.27 0.24 1.33", "S 2.89 -0.62 -2.19", "Ti 0.79 4.58 0.34", "S 2.66 3.82 1.88", "S 0.80 2.29 -0.63", "Ti 4.32 -1.50 -0.49", "S -4.24 -2.45 1.23", "Ti -4.27 1.45 0.24", "S -2.73 0.46 1.72", "S -4.24 -0.34 -1.43", "Ti -0.84 -4.59 -0.22", "Ti -2.60 -1.68 -0.39", "S -0.99 -2.47 1.22", "S -2.63 -3.60 -1.62"]}, "run_times": ["relaxation with r²SCAN+rVV10 in our DFT code (3 atoms): 6 s on 8 vCPUs (AMD EPYC).", "starting structures, relaxed by the learned potential PET-MAD-S 1.6 (48 atoms): 31 s on 4 vCPUs (AMD EPYC).", "r²SCAN+rVV10 relaxations in our DFT code, with searches for lower electronic states, 8 runs (48 to 49 atoms): 81 to 560 s each on 16 vCPUs (AMD EPYC, AMD EPYC 9755, Intel Xeon).", "a search for resting places and paths, by the learned potential PET-MAD-S 1.6 (49 atoms): 704 s on 8 vCPUs (AMD EPYC).", "r²SCAN+rVV10 climbing elastic band in our DFT code, with a search for lower electronic states at its top, 2 runs (49 atoms): 1,374 to 3,455 s each on 16 vCPUs (Intel Xeon).", "single points in our DFT code, with searches for lower electronic states, by r²SCAN+rVV10, rev-vdW-DF2, RPBE, 5 runs (1 to 49 atoms): 31 to 827 s each on 16 vCPUs (AMD EPYC, Intel Xeon 6975P-C).", "HSE06+rVV10 single point in our DFT code, started from r²SCAN+rVV10's, with searches for lower electronic states, 2 runs (49 atoms): 2,596 to 2,747 s each on 16 vCPUs (AMD EPYC).", "single points in our DFT code, with searches for lower electronic states, by r²SCAN+rVV10 (48 atoms): 123 s on 16 vCPUs (Intel Xeon).", "HSE06+rVV10 single point in our DFT code, started from r²SCAN+rVV10's, with searches for lower electronic states, 2 runs (1 to 48 atoms): 11 to 27 s each on one H200.", "r²SCAN+rVV10 relaxation of the solid metal in our DFT code (2 atoms): 10 s on 8 vCPUs (AMD EPYC)."]}